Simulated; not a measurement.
{"formula": "ScInTe3", "space_group": "Cmc2_1", "property": "point defect", "of": {"defect": "Sc vacancy"}, "method": {"name": "HSE06 supercell at one k-point, with the atoms held where r²SCAN+rVV10 left them after a search in PBEsol, and corrected for its size", "program": "VASP 6.6.1, with our DFT code for the band gap and the permittivities, our DFT code for the search for higher spins, and pydefect 0.10.1 for the correction", "known_error": "This sort of defect wasn't checked systematically, but donors' levels deeper than 0.1 eV were 0.3 eV from measured ones on average, and anion vacancies' 0.5 eV."}, "notes": ["Charges from +1 to −3 were calculated, in a supercell of 50 atoms whose images lie 11.1 Å apart. There, at one mean-value k-point, away from Γ, VASP relaxed 41 defect structures with PBEsol, and then, with r²SCAN+rVV10, the best at each charge that the defect held. A relaxation stops, often at its first step in the second functional, once it is predicted to gain under 4 meV more in the first or 8 meV in the second, and that gain is counted. One that runs out of steps may have up to 50 meV left. The size correction (after Kumagai and Oba) uses a static permittivity of 9.3 to 18.2 by axis.", "At a charge of −1 or above, the vacancy's holes can bond the anions around it in many ways. So further starting structures brought those anions together, or moved one towards the empty site. The most promising new structures, if any, were also relaxed in r²SCAN+rVV10, and count where it finds them clearly lower. A still lower one isn't ruled out.", "The remaining notes are on the crystal's structure and ground state.", "Without spin–orbit coupling, a narrow gap in r²SCAN+rVV10 of a compound of Sb, Te, Hg or Tl can be too wide as well as too narrow.", "With spin–orbit coupling a gap in r²SCAN+rVV10 is usually too narrow, so it needn't be nearer the real one than the gap without."], "caution": "Some of these results are doubtful; see the notes after them.", "structure": {"cell": {"a": 4.281, "b": 21.829, "c": 7.065}, "sites": [["Sc", "4a", 0, 0.1675, 0], ["In", "4a", 0, 0.3809, 0.0804], ["Te", "4a", 0, 0.0582, 0.7542], ["Te", "4a", 0, 0.2683, 0.2816], ["Te", "4a", 0, 0.3964, 0.695]], "relaxed_in": "r²SCAN+rVV10", "starting_structure": "a calculated one from the Alexandria database"}, "values": {"host_band_gap_eV": 1.16, "stable_charges": [1, -1, -2, -3], "further_charges_may_be_stable": true, "transition_levels": [{"charges": "+1/-1", "above_valence_band_eV": 0.43, "below_conduction_band_eV": 0.73}, {"charges": "-1/-2", "above_valence_band_eV": 0.5, "below_conduction_band_eV": 0.66}, {"charges": "-2/-3", "above_valence_band_eV": 0.56, "below_conduction_band_eV": 0.6}]}, "ground_state": {"method": "r²SCAN+rVV10", "program": "our DFT code", "energy_above_hull_meV_per_atom": 18, "magnetic_order": "none"}, "notes_on_the_results": {"notes": ["VASP then ran HSE06 on five of the defect's structures and on the perfect cell, with the atoms held. Those are the states that were stable in r²SCAN or might become so, and the hybrid hasn't tested any other charge. The valence-band top is the perfect cell's highest level, moved by r²SCAN's step from its k-point to the true top, and the gap of 1.2 eV is HSE06's by our DFT code. These values leave out spin–orbit coupling, which narrows the ground state's gap by 0.27 eV.", "A hybrid can put a charge's structures and spins in another order than r²SCAN+rVV10 does, and tends to favour bonds between anions. So any other one that r²SCAN+rVV10 had relaxed was to be repeated too, if by r²SCAN+rVV10's differences of energy it would come within 0.2 eV of being stable in HSE06, or within 0.8 eV where it has more such bonds than r²SCAN+rVV10's choice. That added five runs, at a charge of +1, 0 and −1. For the charge of +1, a state with one more such bond lies 0.19 eV below the first one that HSE06 ran, and takes its place. r²SCAN+rVV10 had put it 0.05 eV above its own choice. For the charge of 0, another structure lies 0.04 eV below the first one that HSE06 ran, and takes its place. r²SCAN+rVV10 had put it about as low as its own choice.", "As the Fermi level rises through the gap, the defect's charge goes from +1 to −1, then −2, then −3. (+1/−1) lies 0.43 eV above the valence-band top and 0.73 eV below the conduction-band bottom. It takes more than one electron at once, but there the charge 0 lies 0.01 eV higher, so near that a negative U isn't shown. (−1/−2) lies 0.50 eV above the valence-band top and 0.66 eV below the conduction-band bottom. (−2/−3) lies 0.56 eV above the valence-band top and 0.60 eV below the conduction-band bottom.", "Counting from the valence-band top, the study from r²SCAN+rVV10's energies, in the same gap, has (+1/−1) at 0.25 eV; (−1/−3) at 0.46 eV.", "At a charge of −3, its 6 nearest Te (at first 2.90 to 2.99 Å away) move by up to 0.3 Å outwards and 0.1 Å inwards. At a charge of −2, with one unpaired electron and 56% of the atoms' spin on three Te, its 6 nearest Te (at first 2.90 to 2.99 Å away) move by up to 0.2 Å outwards and 0.2 Å inwards. At a charge of −1, one Te atom nearby moves 1.1 Å towards the site, and then has 1 In at 2.80 Å, 1 Te at 2.98 Å and 1 Sc at 3.04 Å. At a charge of +1, one Te atom nearby moves 2.5 Å, into the empty site, and then has 4 Te at 2.91 to 3.14 Å.", "Where a closed shell's last filled and first empty orbitals lay close in energy and were at least partly localised, our DFT code relaxed it in r²SCAN+rVV10 both without spin and as a triplet. For the charge of −1, where they lay 0.49 eV apart, the triplet was then relaxed in VASP too, and there it lies 0.02 eV higher than the closed shell. So the spin at −1 is unsure in r²SCAN+rVV10. Our DFT code then ran HSE06 on both spins, each held at its own structure in r²SCAN+rVV10. In HSE06 the triplet at −1 is 0.15 eV higher than the closed shell. At the closed shell's structure instead, the triplet lies 0.55 eV higher than the closed shell. No state with opposed spins and no net moment was sought.", "At a charge of +1 it has in effect become Te on Sc's site beside a vacancy of Te. No barrier to that change was calculated, so a plain vacancy may persist, with other levels. Only the nearest neighbours are listed, so longer bonds may be left out.", "The charge −2 is stable by only 0.03 eV, which is within this method's error, so it may not be stable at all."]}, "run_times": {"this_property": ["Our DFT code, r²SCAN single point, 2 runs (10 atoms): 9 s (36 k-points) and 17 s (120 k-points) on 4 vCPUs (AMD EPYC 9R45).", "Our DFT code, r²SCAN single point with band energies (10 atoms, 60 k-points, bands at 103 k-points): 14 s on 16 vCPUs (AMD EPYC).", "Our DFT code, r²SCAN single point with band energies, 2 runs (10 atoms): 17 s (60 k-points, bands at 16 k-points) and 19 s (80 k-points, bands at 4 k-points) on 4 vCPUs.", "Our DFT code, HSE06 single point (10 atoms, 80 k-points): 1.8 min on 32 vCPUs (AMD EPYC).", "Our DFT code, r²SCAN DFPT Γ-point phonons, permittivity and Born charges with their ground state (10 atoms, 60 k-points, 240-point k-mesh for the density and further k-points of its own for the field's response): 16 min on 4 vCPUs (Intel Xeon Platinum 8488C).", "pydefect, finite-size charge corrections, 59 runs: 2 to 7 s each on 4 vCPUs, summing to 2.4 min.", "Our DFT code, r²SCAN+rVV10 relaxation of a supercell's atoms, to compare its spins, 2 runs (49 atoms, 1 k-point): 2.0 min (2 steps) and 9.4 min (spin-polarised, 6 steps) on 4 vCPUs (Intel Xeon).", "Our DFT code, HSE06 single point of a supercell, to compare its spins, 3 runs (49 atoms, 1 k-point): from 98 s to 4.1 min (spin-polarised) on 4 vCPUs (Intel Xeon), summing to 9.7 min.", "Its runs, timed or not, include those on the perfect crystal, and the semilocal search for the defect's structures."]}}